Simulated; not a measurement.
{"formula": "BaVSi2O7", "space_group": "Cmcm", "property": "orbital make-up of the electronic states", "method": {"name": "r²SCAN+U (U = 1 eV on V), with Löwdin's projections of the states", "program": "our DFT code", "known_error": "In our tests on eleven compounds of Cr to Ni, VASP's U, which acts on other orbitals than our DFT code's, gave the d states 1 to 9 points more of the valence edge, in one made the lowest empty state another band's, and moved the d states' centre up by up to 0.4 eV and the anion's p down by up to 0.6 in the five where those were compared, while another choice of orbitals often changes a share by 10 to 60% of itself."}, "notes": ["Our DFT code projects the states on free atoms' orbitals, made orthogonal by Löwdin's method, and our own script averages over energy, so counts and shares are approximate.", "A shell's centre is the mean energy of the middle 80% of its filled states, over all its element's atoms, and its marks are the means around their 10% and 90% points. Its count includes its share of the bonds, so a formally empty shell has one too.", "What a shell has below the lowest energy that is counted, as in the 2s bands of N, O and F, is left out, so its count can be short.", "Energies are from the valence-band top, and states are counted down to −12 eV, or −17 for Ba 5p. A shell may have gaps between its marks, so its centre is a mean and needn't be a level. Weight in a distant band can pull a mark far out, and the centre too.", "The U lowers the filled states of the shell that it acts on and raises the empty ones, so these figures depend on its size.", "The shares of the highest filled and the lowest empty state are means over any states that are degenerate with them. Those within 0.3 eV can differ, since a flatter band nearby can outweigh that state.", "The rest of the states lies in shells that aren't named, such as most elements' outer s, or in no orbital, as between the atoms. Most metals' empty p shells aren't projected on, so their neighbours' counts and shares take in part of that weight.", "The empty d shell of Ba is projected on for the shares, and not for the counts.", "The d shell of Ba is wide enough to take in part of the neighbours' states, so its weight in the filled states can be too high.", "These states are calculated without spin–orbit coupling, which would split Ba 5p.", "The remaining notes are on the crystal's structure and ground state.", "The crystal's relaxation began in space group Ama2 with 22 atoms in the primitive cell, and ended within 0.03 Å of the higher symmetry of space group Cmcm.", "r²SCAN+U can choose the wrong magnetic order, or give one to a crystal that really has none.", "A U can give moments to a compound with one d electron that really has none, as it does the metal SrVO₃, and VO₂, whose ions really pair."], "caution": "The crystal's structure or ground state is in some doubt; see the notes after the results.", "values": {"filled_shells": {"Ba 5p": {"electrons_per_atom": 5.9, "centre_eV": -11.61, "lower_mark_eV": -11.7, "upper_mark_eV": -10.2}, "V 3d": {"electrons_per_atom": 3.0, "centre_eV": -3.23, "lower_mark_eV": -5.8, "upper_mark_eV": 0.0}, "Si 3p": {"electrons_per_atom": 0.9, "centre_eV": -6.25, "lower_mark_eV": -9.3, "upper_mark_eV": -3.6}, "O 2p": {"electrons_per_atom": 5.1, "centre_eV": -4.17, "lower_mark_eV": -7.6, "upper_mark_eV": -2.4}}, "shares_within_0.3_eV_of_the_valence_band_top_percent": {"V 3d": 77, "O 2p": 19, "Ba 5d": 1, "Si 3p": 1, "the rest": 2}, "shares_within_0.3_eV_of_the_conduction_band_bottom_percent": {"V 3d": 69, "O 2p": 25, "Ba 5d": 1, "Si 3p": 1, "the rest": 5}, "shares_of_the_highest_filled_state_percent": {"V 3d": 76, "O 2p": 20, "Ba 5d": 1, "Si 3p": 1, "the rest": 2}, "shares_of_the_lowest_empty_state_percent": {"V 3d": 68, "O 2p": 23, "Ba 5d": 1, "Si 3p": 1, "the rest": 6}}, "structure": {"cell": {"a": 5.357, "b": 15.298, "c": 7.099}, "sites": [["Ba", "4c", 0, 0.2933, 0.25], ["V", "4c", 0, 0.6047, 0.25], ["Si", "8f", 0, 0.1038, 0.5237], ["O", "4a", 0, 0, 0], ["O", "4c", 0, 0.5003, 0.25], ["O", "4c", 0, 0.869, 0.25], ["O", "16h", 0.2498, 0.1472, 0.0624]], "relaxed_in": "r²SCAN+U (U = 1 eV on V)", "starting_structure": "a calculated one from the Materials Project"}, "ground_state": {"method": "r²SCAN+U", "program": "our DFT code", "energy_above_hull_meV_per_atom": 0, "magnetic_order": "antiferromagnetic"}, "notes_on_the_results": {"notes": ["The highest energy at which Ba 5p holds most of the states is −11.39 eV, and the next band begins 1.00 eV above that.", "The remaining notes are on the crystal's structure and ground state.", "The electrons with a U may settle in several states, and this is the lowest that a search found in this cell."]}, "run_times": {"this_property": ["Our DFT code, r²SCAN+U single point with density of states, 2 runs (44 atoms, 48 k-points, 384-point k-mesh for the density of states, spin-polarised): 2.5 to 2.6 min each on 16 vCPUs (AMD EPYC).", "Of these, the runs added for the analysis of the shells (methods run: r²SCAN+U) used 41 vCPU-minutes.", "Of these, the runs added for the analysis of the band edges (methods run: r²SCAN+U) used 39 vCPU-minutes.", "A calculation may also rest on runs that weren't added for it."]}}